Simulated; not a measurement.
{"formula": "Ag2ZnBr2Cl2", "space_group": "Pmn2_1", "property": "effective masses", "method": {"name": "r²SCAN+rVV10 without spin–orbit coupling or phonons, as the bare bands' conductivity masses, averaged over each edge's carriers at 300 K", "program": "The DFT code and BoltzTraP2 26.3.1", "known_error": "We have no test on bands as narrow as its holes', whose masses depend strongly on the functional, and whose real carriers often hop as small polarons, while in our tests the electrons' masses of 12 semiconductors were 8% off HSE06's."}, "notes": ["A carrier's mass is the harmonic mean over directions.", "The distance to the next band is the least at one k-point, among the states within 0.1 eV of the edge.", "The remaining notes are on the crystal's structure and ground state.", "r²SCAN+rVV10 puts Cu's and Ag's filled d levels too high, so such a compound's gap is typically 1 to 2 eV too narrow, and can close."], "caution": "The crystal's structure or ground state is in some doubt; see the notes after the results.", "values": {"electron_mass_mₑ": 0.34, "electron_masses_by_direction_mₑ": {"along c": 0.32, "along b": 0.33, "along a": 0.38}, "electron_density_of_states_mass_mₑ": 0.33, "effective_density_of_conduction_states_at_300_K_per_cm3": 4.9e+18, "conduction_bottom_at": "Γ", "distance_to_the_next_conduction_band_eV": 1.52, "hole_mass_mₑ": 3.7, "hole_masses_by_direction_mₑ": {"along a": 2.2, "along b": 4.1, "along c": 8.7}, "hole_density_of_states_mass_mₑ": 4.2, "effective_density_of_valence_states_at_300_K_per_cm3": 2.2e+20, "valence_top_at": "Γ", "distance_to_the_next_valence_band_eV": 0.0}, "structure": {"cell": {"a": 7.644, "b": 7.388, "c": 6.434}, "sites": [["Ag", "4b", 0.206, 0.1922, 0], ["Zn", "2a", 0, 0.6855, 0.0197], ["Br", "4b", 0.2632, 0.8414, 0.9181], ["Cl", "2a", 0, 0.4219, 0.8362], ["Cl", "2a", 0, 0.6468, 0.3659]], "relaxed_in": "r²SCAN+rVV10", "starting_structure": "a calculated one, made by putting other elements into a structure from the Materials Project or the Crystallography Open Database and relaxing it with the learned potential PET-OMat"}, "ground_state": {"method": "r²SCAN+rVV10", "program": "dft", "energy_above_hull_meV_per_atom": 54, "magnetic_order": "none"}, "notes_on_the_results": {"notes": ["The remaining notes are on the crystal's structure and ground state.", "The crystal's relaxation moved far from the starting structure."]}, "run_times": {"this_property": ["r²SCAN+rVV10 single point with band energies, 6 runs (14 atoms, 36 k-points): from 21 s (bands at 175 k-points) to 68 s (bands at 320 k-points) on 16 vCPUs, summing to 3.7 min.", "BoltzTraP2, band interpolation and Boltzmann transport (14 atoms, 7 bands, 438 irreducible k-points): 14 s on 4 vCPUs (AMD EPYC).", "Together these used 60 vCPU-minutes."]}}